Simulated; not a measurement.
{"formula": "Ba2VO(PO4)2", "space_group": "C2/c", "property": "surface energy and band edges", "of": {"face": "(1 0 0)", "termination": "O, with O at 0.36 Å and Ba at 0.46 Å beneath it as cut"}, "method": {"name": "r²SCAN+U (U = 1 eV on V) on a slab, with HSE06 for the band edges that are marked so", "program": "dft", "known_error": "Magnets with a gap are untested, and on ten faces of other crystals ionisation energies were on average 0.8 eV too low in r²SCAN and 0.4 eV off in HSE06, and up to 1.7 and 1.1 too low. No slab in those tests had a U."}, "notes": ["The slab was started in the crystal's magnetic order, and no other was tried at the face.", "The moments are sizes, for each element's outermost atoms, however deep those lie. Each is within a sphere whose radius is about 0.4 of its atom's shortest bond, so a change in that bond at the face changes the value by that alone.", "The cut breaks 15.4 Ba–O (2.72 to 3.04 Å) bonds per nm², for the two new faces together.", "In the slab's middle, the orbitals that have a U started from the crystal's own filling. Near its faces they went on from a thinner slab's, which had started from that too. The free atoms were slightly shaken. The outer ions' other fillings weren't searched, and one may lie lower.", "The slab is bare and stoichiometric. A learned potential (PET-OMat) chose its cut and starting positions, from which r²SCAN+U relaxed it, with its middle held. A reconstruction may have been missed.", "The remaining notes are on the crystal's structure and ground state.", "A measured crystal that otherwise matches it is reported with a distortion to a lower symmetry, which the calculated one lacks.", "r²SCAN+U can choose the wrong magnetic order, or give one to a crystal that really has none.", "A U can give moments to a compound with one d electron that really has none, as it does the metal SrVO₃, and VO₂, whose ions really pair."], "caution": "Some of these results are doubtful; see the notes after them.", "structure": {"cell": {"a": 17.633, "b": 5.483, "c": 9.453, "beta": 110.28}, "sites": [["Ba", "8f", 0.1628, 0.0183, 0.3271], ["V", "4e", 0, 0.5655, 0.25], ["P", "8f", 0.1306, 0.4688, 0.5743], ["O", "4e", 0, 0.8626, 0.25], ["O", "8f", 0.0556, 0.401, 0.4351], ["O", "8f", 0.1037, 0.4868, 0.7149], ["O", "8f", 0.1694, 0.29, 0.0582], ["O", "8f", 0.1909, 0.2572, 0.6016]], "relaxed_in": "r²SCAN+U (U = 1 eV on V)", "starting_structure": "a calculated one from the Materials Project", "slab": {"atoms": 84, "thickness_A": 24.8, "surface_cell": {"a": 5.48, "b": 9.45, "gamma": 90.0}}}, "values": {"surface_energy_J_per_m2": 0.41, "ionisation_energy_eV": 5.06, "electron_affinity_eV": 2.76, "ionisation_energy_hse06_eV": 6.13, "electron_affinity_hse06_eV": 2.17, "gap_at_face_eV": 2.3, "tensile_surface_stress_averaged_over_directions_N_per_m": 1.1, "outer_atoms_move_out_from_slab_middle_A": {"O": 0.01}, "moment_within_spheres_of_topmost_atoms_μB": {"V": 0.72}, "their_moment_within_spheres_in_the_crystal_μB": {"V": 0.71}}, "ground_state": {"method": "r²SCAN+U", "program": "dft", "energy_above_hull_meV_per_atom": 0, "magnetic_order": "ferromagnetic", "kind_of_order_is_decided_in_this_method": false}, "notes_on_the_results": {"notes": ["In HSE06 the crystal and the slab may have their open shells in different states, so its band edges are less sure.", "The remaining notes are on the crystal's structure and ground state.", "The magnetic order is undecided, since the lowest states are too close to rank with confidence."]}, "run_times": {"this_property": ["The learned potential PET-OMat, first guess at the structure, which DFT may not use (28 atoms): 11 s on 4 vCPUs (AMD EPYC).", "The learned potential PET-OMat, screening and relaxations of candidate slabs, 4 runs: from 2.8 min (at most 96 atoms, 1 face) to 12 min (at most 96 atoms, 13 faces) on 16 vCPUs, summing to 24 min.", "r²SCAN+U relaxation in a fixed cell, 9 runs (spin-polarised): from 44 s (28 atoms, 32 k-points, 6 steps) to 4.8 min (84 atoms, 6 k-points, cell with vacuum, 7 steps) on 16 vCPUs (Intel Xeon), summing to 21 min.", "r²SCAN+U single point, 12 runs (spin-polarised): from 18 s (28 atoms, 36 k-points) to 3.0 min (84 atoms, 12 k-points, cell with vacuum) on 16 vCPUs (Intel Xeon), summing to 16 min.", "r²SCAN+U single point with band energies, 3 runs (84 atoms, spin-polarised, cell with vacuum): from 5.1 min (9 k-points, bands at 14 k-points) to 7.7 min (12 k-points, bands at 22 k-points) on 16 vCPUs (Intel Xeon), summing to 19 min.", "r²SCAN+U single point with band energies (28 atoms, 16 k-points, bands at 1 k-point, spin-polarised): 31 s on 4 vCPUs (Intel Xeon).", "HSE06 single point with band energies (28 atoms, 16 k-points, bands at 1 k-point, spin-polarised): 42 s on 16 vCPUs (AMD EPYC).", "HSE06 single point, 2 runs (56 atoms, spin-polarised, cell with vacuum): 41 min (6 k-points) and 71 min (4 k-points) on 16 vCPUs (Intel Xeon).", "HSE06 single point, unfinished (56 atoms, 6 k-points, spin-polarised, cell with vacuum): 5.0 h on 16 vCPUs (Intel Xeon).", "Together these used 131 vCPU-hours.", "These runs were for 3 cuts of its faces together."]}}